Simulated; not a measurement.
{"formula": "Au5Sn7", "space_group": "C2/m", "property": "relaxed structure and formation energy", "method": {"name": "r²SCAN", "program": "dft", "known_error": "On alloys and other crystals with few anions or none in our tests, it missed measured formation enthalpies by 0.05 eV per atom and volumes by 1.5% on average. Its competing phases and elements may have used any of our builds. Put on one zero, their energies agreed within 0.13 meV per atom in nine of ten, but about one magnetic run in fifty ended in another state."}, "notes": ["A learned potential took the relaxation's first steps, and DFT finished it. No distortion of lower symmetry was looked for, except any that an order of spins or orbitals brings, so the crystal may be unstable against one.", "The values with spin–orbit coupling rest on a further run, with no atom moved. All the others leave it out.", "The hull is built from a list of measured and predicted phases of these elements, in the same method. Most of those were relaxed by a learned potential and then loosely by DFT, which in a few left the potential's cell as it was.", "In our tests the cohesive energies of 22 transition metals missed by 0.4 eV per atom on average, and a compound carries its elements' errors in proportion.", "The states at the Fermi level are averaged over about 0.1 eV.", "A label such as Au1 counts that element's sites, in the structure's order.", "The formation energy is relative to fcc Au and grey Sn.", "Our list of phases has no other structure of this formula, so none was compared.", "r²SCAN puts grey tin, the reference for Sn, about 0.1 eV per atom too far below white tin, the metal (against the real difference in Mehl et al., arXiv:2010.07168). So a metal's formation energy can be about 0.1 eV too high for each Sn atom, as our fit to measured intermetallics also finds, with a wide scatter. That changes its energy above the hull only where elemental Sn is a competing phase."], "structure": {"cell": {"a": 13.917, "b": 3.812, "c": 11.34, "beta": 104.47}, "sites": [["Au", "2a", 0, 0, 0], ["Au", "4i", 0.1164, 0, 0.4141], ["Au", "4i", 0.3047, 0, 0.1934], ["Sn", "2d", 0, 0.5, 0.5], ["Sn", "4i", 0.0457, 0, 0.7797], ["Sn", "4i", 0.2494, 0, 0.641], ["Sn", "4i", 0.3399, 0, 0.9517]], "relaxed_in": "r²SCAN", "before_relaxation": {"source": "a calculated one from the Alexandria database", "space_group": "C2/m", "cell": {"a": 14.13, "b": 3.84, "c": 11.434, "beta": 104.54}, "sites": [["Au", "2a", 0, 0, 0], ["Au", "4i", 0.1169, 0, 0.4118], ["Au", "4i", 0.3037, 0, 0.1946], ["Sn", "2d", 0, 0.5, 0.5], ["Sn", "4i", 0.0467, 0, 0.7798], ["Sn", "4i", 0.2483, 0, 0.6398], ["Sn", "4i", 0.3398, 0, 0.9527]]}}, "values": {"formation_energy_eV_per_atom": -0.051, "energy_above_hull_meV_per_atom": 66, "cohesive_energy_eV_per_atom": 3.38, "band_gap_eV": 0.0, "states_at_fermi_level_per_eV_per_atom": 0.38, "unenhanced_sommerfeld_coefficient_mJ_per_K2_per_mol_of_atoms": 0.89, "density_g_per_cm3": 10.35, "volume_Å3_per_atom": 24.27, "magnetic_order": "none", "formation_energy_with_spin_orbit_eV_per_atom": -0.058, "band_gap_with_spin_orbit_eV": 0.0, "states_at_fermi_level_with_spin_orbit_per_eV_per_atom": 0.38, "dimensions_of_bonding": 3, "is_polar": false, "nearest_neighbours_Å": {"Au–Sn": 2.73}, "neighbours": {"Au1 and Au2": "6 Sn at 2.73 to 2.88 Å [octahedron, angles 80 to 106°]", "Au3": "7 Sn (2 at 2.78, 3 at 2.90 and 2 at 2.96 Å)", "Sn1": "4 Au at 2.83 Å and 4 Sn at 3.62 Å", "Sn2": "4 Au (2 at 2.73 and 2 at 2.78 Å) and 5 Sn (1 at 3.57, 2 at 3.61 and 2 at 3.62 Å)", "Sn3": "5 Au (1 at 2.77, 2 at 2.84 and 2 at 2.90 Å) and 1 Sn at 3.43 Å", "Sn4": "5 Au (2 at 2.88, 1 at 2.90 and 2 at 2.96 Å) and 5 Sn (1 at 3.43, 2 at 3.53 and 2 at 3.61 Å)"}, "shortest_distances_of_other_pairs_Å": {"Au–Au": 3.81}, "lowest_mixture_of_other_formulas": [{"formula": "Au2Sn3", "space_group": "Pnma", "share_of_atoms": 0.833, "formation_energy_eV_per_atom": -0.115, "structure_is_from": "our own calculations"}, {"formula": "AuSn", "space_group": "P6_3/mmc", "share_of_atoms": 0.167, "formation_energy_eV_per_atom": -0.13, "structure_is_from": "the Materials Project"}], "energy_above_that_mixture_meV_per_atom": 66}, "notes_on_the_results": {"notes": ["The relaxed crystal is itself among the listed phases, one from Alexandria.", "No lower state came from starting with parallel spins."]}, "run_times": {"relaxation_and_ground_state": ["The learned potential PET-MAD, first guess at the structure, which DFT may not use (12 atoms): 12 s on 4 vCPUs (Intel Xeon).", "r²SCAN single point, 5 runs (12 atoms): from 14 s (36 k-points, spin-polarised) to 62 s (400 k-points) on 4 vCPUs, summing to 2.7 min.", "r²SCAN relaxation, 2 runs (12 atoms): 94 s (144 k-points, 6 steps) and 4.1 min (400 k-points, 7 steps) on 4 vCPUs (Intel Xeon).", "r²SCAN single point with band energies (12 atoms, 160 k-points, bands at 236 k-points): 88 s on 4 vCPUs (Intel Xeon 6975P-C).", "r²SCAN single point with density of states (12 atoms, 96 k-points, 768-point k-mesh for the density of states): 47 s on 4 vCPUs (Intel Xeon 6975P-C).", "r²SCAN+SOC single point with density of states (12 atoms, 96 k-points, 768-point k-mesh for the density of states): 44 s on 16 vCPUs (AMD EPYC).", "Together these used 55 vCPU-minutes."]}}